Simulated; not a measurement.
{"formula": "SbAsTe3", "space_group": "C2/m", "property": "Mössbauer parameters", "of": {"nucleus": "121Sb"}, "method": {"name": "r²SCAN+rVV10", "program": "dft", "known_error": "In our tests its isomer shifts missed 16 measured ones by 0.5 mm/s on average, and its quadrupole couplings missed 83 measured ones of various elements, three of them Sb's, by 10% in the median."}, "notes": ["The parameters are for atoms at rest. The coupling is eQVzz, for a tabulated quadrupole moment Q of −543 mb (Stone, IAEA, INDC(NDS)-0833, 2021).", "The isomer shift is against InSb, from the density at the nucleus by a straight line that is fitted to measured shifts. In our tests that line put InSb itself at +0.47 mm/s, and not at zero. How well it ranks similar crystals hasn't been tested.", "Spin–orbit coupling is left out, which can move the gradients at and beside Sb and Te. In our tests it moved some heavy elements' by next to nothing, and Bi's in Bi₂Se₃ by over half.", "The remaining notes are on the crystal's structure and ground state.", "The ground state's two gaps alone don't show whether spin–orbit coupling has inverted the bands.", "Without spin–orbit coupling, a narrow gap in r²SCAN+rVV10 of a compound of Sb, Te, Hg or Tl can be too wide as well as too narrow.", "With spin–orbit coupling a gap in r²SCAN+rVV10 is usually too narrow, unless the bands are inverted, so it needn't be nearer the real one than the gap without."], "values": {"sites": {"Sb": {"isomer_shift_mm_per_s": -6.15, "quadrupole_coupling_mm_per_s": -1.58, "Vzz_1e21_V_per_m2": 3.61, "asymmetry": 0.1, "Vzz_axis": "at 50° to its shortest bond (to Te)"}}}, "structure": {"cell": {"a": 14.741, "b": 4.152, "c": 10.345, "beta": 96.65}, "sites": [["Sb", "4i", 0.1983, 0, 0.1414], ["As", "4i", 0.3797, 0, 0.5553], ["Te", "4i", 0.0321, 0, 0.3025], ["Te", "4i", 0.2203, 0, 0.6519], ["Te", "4i", 0.3809, 0, 0.0455]], "relaxed_in": "r²SCAN+rVV10", "starting_structure": "a calculated one, made by putting other elements into a structure from the Materials Project or the Crystallography Open Database and relaxing it with the learned potential PET-OMat"}, "ground_state": {"method": "r²SCAN+rVV10", "program": "dft", "energy_above_hull_meV_per_atom": 16, "magnetic_order": "none"}, "notes_on_the_results": {"notes": ["By Löwdin's projections, Sb's valence shell holds 1.92 s and 2.75 p electrons, of which the p orbital along the axis of Vzz holds 0.89 electrons, and the two across it 0.93 each on average. These counts move charge from anions to cations, so they compare only between sites with like neighbours, and to about 0.03 electron. So small an imbalance says little about the gradient. In a few test crystals an s electron was worth about −19 mm/s of shift, and a p electron +1.", "The remaining notes are on the crystal's structure and ground state.", "Another structure of this formula, one from Alexandria in space group Pnma, lies 6 meV per atom below the crystal."]}, "run_times": {"this_property": ["r²SCAN+rVV10 single point with electric field gradients (10 atoms, 120 k-points): 17 s on 4 vCPUs (AMD EPYC).", "r²SCAN+rVV10 single point (10 atoms, 120 k-points): 31 s on 4 vCPUs (AMD EPYC).", "Together these used 3.2 vCPU-minutes."]}}